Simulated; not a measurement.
{"formula": "Sn3PS4Cl3", "space_group": "R3", "property": "orbital make-up of the electronic states", "method": {"name": "r²SCAN+rVV10, with Löwdin's projections of the states", "program": "our DFT code", "known_error": "In our tests on 61 crystals, our DFT code and VASP agreed within 0.05 eV on a centre and 1 point on a share nine times in ten, but another choice of orbitals often changes a share by 10 to 60% of itself, and typically moves a centre by 0.1 eV, or by 0.3 for an early metal's d and 0.7 for a metal's p."}, "notes": ["Our DFT code projects the states on free atoms' orbitals, made orthogonal by Löwdin's method, and our own script averages over energy, so counts and shares are approximate.", "A shell's centre is the mean energy of the middle 80% of its filled states, over all its element's atoms, and its marks are the means around their 10% and 90% points. Its count includes its share of the bonds, so a formally empty shell has one too.", "Energies are from the valence-band top, and states are counted down to −17 eV. A shell may have gaps between its marks, so its centre is a mean and needn't be a level. Weight in a distant band can pull a mark far out, and the centre too.", "The shares of the highest filled and the lowest empty state are means over any states that are degenerate with them. Those within 0.3 eV can differ, since a flatter band nearby can outweigh that state.", "The rest of the states lies in shells that aren't named, such as most elements' outer s, or in no orbital, as between the atoms.", "These states are calculated without spin–orbit coupling, which would split Sn 5p.", "The remaining notes are on the crystal's structure and ground state.", "The gap in r²SCAN+rVV10 is typically 20 to 30% too narrow, by our tests."], "caution": "The crystal's structure or ground state is in some doubt; see the notes after the results.", "structure": {"cell": {"a": 14.283, "c": 5.535}, "sites": [["Sn", "9b", 0.1066, 0.8863, 0], ["P", "3a", 0, 0, 0.4646], ["S", "3a", 0, 0, 0.0801], ["S", "9b", 0.0437, 0.155, 0.5438], ["Cl", "9b", 0.1502, 0.7509, 0.65]], "relaxed_in": "r²SCAN+rVV10", "starting_structure": "a calculated one, made by putting other elements into a structure from the Materials Project or the Crystallography Open Database and relaxing it with the learned potential PET-OMat"}, "values": {"filled_shells": {"Sn 5s": {"electrons_per_atom": 1.9, "centre_eV": -4.8, "lower_mark_eV": -8.6, "upper_mark_eV": -0.6}, "Sn 5p": {"electrons_per_atom": 1.5, "centre_eV": null, "lower_mark_eV": null, "upper_mark_eV": -0.8}, "P 3p": {"electrons_per_atom": 2.8, "centre_eV": null, "lower_mark_eV": null, "upper_mark_eV": -3.8}, "S 3p": {"electrons_per_atom": 4.5, "centre_eV": -2.58, "lower_mark_eV": null, "upper_mark_eV": -0.5}, "Cl 3p": {"electrons_per_atom": 5.4, "centre_eV": -2.54, "lower_mark_eV": -4.6, "upper_mark_eV": -1.2}}, "shares_within_0.3_eV_of_the_valence_band_top_percent": {"S 3p": 60, "Sn 5s": 18, "Cl 3p": 10, "Sn 5p": 9, "P 3p": 1, "the rest": 2}, "shares_within_0.3_eV_of_the_conduction_band_bottom_percent": {"Sn 5p": 39, "S 3p": 25, "P 3p": 7, "Cl 3p": 3, "Sn 5s": 1, "the rest": 25}, "shares_of_the_highest_filled_state_percent": {"S 3p": 54, "Sn 5s": 21, "Sn 5p": 11, "Cl 3p": 11, "the rest": 2}, "shares_of_the_lowest_empty_state_percent": {"Sn 5p": 36, "S 3p": 25, "P 3p": 10, "Cl 3p": 2, "the rest": 26}}, "ground_state": {"method": "r²SCAN+rVV10", "program": "our DFT code", "energy_above_hull_meV_per_atom": 89, "magnetic_order": "none"}, "notes_on_the_results": {"notes": ["Part of Sn 5p lies far down, among the s bands, which pull its lower mark down to −13.6 eV, and can pull its centre too, which comes out at −3.90 eV, so neither is given as a value.", "Part of P 3p lies far down, among the s bands, which pull its lower mark down to −13.0 eV, and can pull its centre too, which comes out at −7.73 eV, so neither is given as a value.", "Part of S 3p lies far down, among the s bands, which pull its lower mark down to −6.5 eV, so that isn't given as a value.", "The remaining notes are on the crystal's structure and ground state.", "The crystal's relaxation moved far from the starting structure."]}, "run_times": {"this_property": ["Our DFT code, r²SCAN+rVV10 single point with density of states (11 atoms, 5×5×5 k-mesh, 11×11×11 k-mesh for the density of states): 67 s on 16 vCPUs (Intel Xeon)."]}}